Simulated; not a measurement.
{"formula": "Hg2GeS", "space_group": "R3m", "property": "band gap", "method": {"name": "HSE06, without phonons or spin–orbit coupling, but for the values that name the coupling", "program": "dft", "known_error": "In our tests on 27 semiconductors to which it gave under 1 eV, HSE06 missed the measured gap by 0.2 eV on average."}, "notes": ["HSE06's band edges were sought on its k-mesh, at points where the ground state's bands lie at or near their edges, and where its own levels pointed to a narrower gap. So a place that symmetry doesn't fix is usually taken from those bands, and is only rough.", "The change that spin–orbit coupling makes to the gap is from HSE06 made self-consistent with it.", "In our tests on 16 gaps under 4 eV, HSE06 with the coupling was 0.2 eV narrower than measured on average, and it can be 1 eV narrower in an ionic crystal.", "Coordinates of k are in the reciprocal axes of the conventional cell."], "values": {"band_gap_eV": 0.49, "gap_type": "indirect", "valence_top_at": "near k = (0.28, 0.28, 0.01)", "conduction_bottom_at": "near k = (0.47, 0.01, 1.44)", "least_direct_gap_eV": 1.13, "least_direct_gap_at": "near k = (0, 0.48, 1.13)", "band_gap_with_spin_orbit_eV": 0.39, "least_direct_gap_with_spin_orbit_eV": 1.04}, "structure": {"cell": {"a": 3.409, "c": 30.264}, "sites": [["Hg", "3a", 0, 0, 0], ["Hg", "3a", 0, 0, 0.4242], ["Ge", "3a", 0, 0, 0.5688], ["S", "3a", 0, 0, 0.8569]], "relaxed_in": "r²SCAN+rVV10", "starting_structure": "a calculated one from the Alexandria database"}, "ground_state": {"method": "r²SCAN+rVV10", "program": "dft", "energy_above_hull_meV_per_atom": 71, "band_gap_eV": 0.56, "band_gap_with_spin_orbit_eV": 0.45, "magnetic_order": "none"}, "notes_on_the_results": {"notes": ["The remaining notes are on the crystal's structure and ground state.", "The crystal's relaxation began in space group Cm with 4 atoms in the primitive cell, and ended within 0.03 Å of the higher symmetry of space group R3m."]}, "run_times": {"this_property": ["HSE06 single point with band energies, 2 runs (4 atoms): 12 s (36 k-points, bands at 5 k-points) and 41 s (192 k-points, bands at 12 k-points) on 16 vCPUs (Intel Xeon).", "HSE06+SOC single point with band energies (4 atoms, 36 k-points, bands at 5 k-points): 84 s on 16 vCPUs (Intel Xeon).", "Together these used 37 vCPU-minutes."]}}